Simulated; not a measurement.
{"material": "amorphous SiO₂/largely crystalline HfO₂ with an oxide layer of 75% B and 25% Ti", "family": "dipole layers between amorphous silica and largely crystalline hafnia", "design": {"dopant": "B", "codopant": "Ti", "share": 25}, "added_cations_1e14_per_cm2": {"B": 5.44, "Ti": 1.81}, "method": "Learned potentials made this structure. NEP89 quenched the two films, and PET-MAD relaxed them, and then, with every mass set to 25 u, melted the middle of the stack at 5000 K, held it at 3200 K for 4.5 ps, cooled it to 1400 K in 9 ps and then to 100 K, and relaxed it. r²SCAN at 500 eV (PAW, Γ point, dipole correction) then relaxed it for up to 12 steps, towards 0.12 eV/Å. Atoms tagged 0 stayed where the potentials put them, and those tagged 2 moved as one body. The undoped stacks' and crystalline oxides' values were calculated beforehand in the DFT code, with the same PAW files. A threshold shift is the vacuum step of a blank, which is the same stack with a layer of HfO₂, less this stack's.", "check_against_measurements": "This method missed its check: for six elements, differences between mean shifts were 0.32 V off, where 0.25 was allowed and predicting no change gives 0.44. That supports a large change's direction, and not its size. The other quantities are unchecked. No measured shift was compared for B. Measured with Ti alone, in other stacks: about +0.25 V for 1 nm of its oxide (Maeng et al., Applied Physics Letters 96, 082905, 2010).", "limits": "There is no silicon channel, gate metal or fixed charge, and the layer was put at the interface by hand. The potentials have no explicit long-range electrostatics. PET-MAD's energies favour large dipoles more than r²SCAN's do, so it probably exaggerates differences between layers. The slab's free faces can set its gap. The melt's height is fixed by an assumed volume for each oxide, which the added thickness mostly repeats.", "note": "This is one small glass. Its step scatters from glass to glass by 0.6 to 1.2 V, depending on the layer, so only the mean of many is a prediction. A state's shares are as the DFT code divides it among the atoms, and another division would give other shares.", "zero_of_the_shifts": "The blank only adds HfO₂ to HfO₂, which should shift nothing, yet its vacuum step lies 0.26 ± 0.05 V from that of the stack with no layer, for an unknown cause. So the zero of these shifts is unsure by about that much, and those from the blank were mostly more negative than the measured ones. This layer's mean shift is negative from the blank and positive from the stack with no layer, so the calculation doesn't show which way it moves a threshold.", "threshold_shift_of_all_cells_V": {"mean": -0.088, "standard_error": 0.072, "cells": 128, "mean_from_the_stack_with_no_layer": 0.177}, "r2SCAN": {"vacuum_step_hafnia_less_silica_eV": -1.639, "slab_gap_eV": 3.347, "highest_filled_state_shares": {"Si": 0.07, "O": 0.93, "Hf": 0.0, "B": 0.0, "Ti": 0.0}, "lowest_empty_state_shares": {"Si": 0.0, "O": 0.2, "Hf": 0.06, "B": 0.01, "Ti": 0.73}, "threshold_shift_V": -0.453, "largest_force_left_eV_per_angstrom": 0.08, "dopants": {"B": {"effective_coordination_number": 3.13, "oxygen_bond_angstrom": 1.389, "share_of_its_oxygens_on_Si": 0.06, "share_of_its_oxygens_on_Hf": 0.76}, "Ti": {"effective_coordination_number": 4.56, "oxygen_bond_angstrom": 1.882, "share_of_its_oxygens_on_Si": 0.2, "share_of_its_oxygens_on_Hf": 0.7}}, "Si_O_Si_bridges": 45, "oxygens_on_one_Si": 5, "O_O_bonds": 0}, "structure_from_the_learned_potentials": {"cell_angstrom": [10.5, 10.5, 29.0], "elements": "Si O Si Si Si O O O O Si O O Si O O O O O Si O O Si O O Si Si O Si O Si O O O O Si O O Si O Si O O O Si Si O Si Si Si O Si O O O Si O O O O O O O O Si O O O O O Si O O O Hf Hf Hf Hf Hf Hf O Hf O Hf O O O O O Hf Hf O O O O Hf O O O Hf O O O O O Hf O O O O Hf Hf Hf Hf O O O O O O O O Hf O Hf O O O Hf O O O O Hf O O O O Hf O Hf O O Hf O B O O O O O B O B O O B O B O O B Ti Ti O O", "tags": "111101100011101111100011001001100010010001111001001111000110010000110111121221211111212122211222211112121211212212112211112112211122112222221222111111111111111111111", "positions_angstrom": [[0.922, 10.11, 13.044], [9.955, 10.113, 12.282], [4.722, 7.342, 13.724], [2.255, 7.163, 9.653], [8.864, 7.868, 6.56], [10.138, 2.032, 12.027], [1.56, 5.842, 10.299], [5.533, 2.681, 6.897], [7.373, 4.471, 6.257], [2.384, 2.802, 9.113], [1.136, 8.724, 13.907], [9.202, 3.925, 10.498], [4.928, 4.77, 11.954], [10.433, 10.126, 8.788], [4.208, 9.811, 10.373], [8.802, 1.011, 10.075], [7.46, 8.6, 10.592], [3.327, 1.773, 9.903], [7.806, 7.534, 9.574], [9.747, 3.645, 5.608], [7.304, 3.575, 8.701], [9.928, 2.061, 5.988], [5.811, 7.626, 14.902], [0.736, 4.226, 12.182], [4.35, 5.27, 9.017], [6.373, 3.944, 7.408], [2.422, 8.107, 10.92], [0.784, 9.171, 7.776], [3.167, 4.187, 8.898], [1.841, 5.314, 11.829], [3.296, 4.623, 12.034], [6.188, 0.344, 5.878], [8.029, 0.079, 7.724], [1.421, 7.861, 8.461], [0.03, 3.273, 11.129], [2.064, 2.247, 7.649], [4.922, 0.519, 8.231], [6.132, 1.85, 12.402], [10.311, 8.581, 6.639], [8.949, 4.845, 6.39], [3.718, 6.763, 9.096], [1.488, 6.498, 12.814], [3.321, 7.072, 14.497], [8.487, 4.557, 9.24], [4.59, 0.768, 9.828], [1.906, 10.106, 7.092], [2.13, 1.106, 6.516], [9.063, 0.883, 11.69], [5.07, 1.144, 6.731], [5.334, 5.141, 7.748], [3.366, 9.215, 11.597], [4.366, 8.586, 12.711], [5.632, 1.351, 10.922], [7.87, 5.959, 9.806], [7.746, 10.481, 6.118], [3.649, 1.097, 5.932], [9.071, 6.394, 5.885], [5.218, 5.026, 10.369], [5.81, 3.477, 12.403], [9.815, 1.931, 7.617], [0.899, 1.515, 5.517], [5.29, 4.426, 15.553], [9.45, 4.824, 7.947], [9.256, 0.728, 8.556], [8.181, 7.773, 8.045], [7.981, 8.925, 5.678], [3.887, 4.892, 17.472], [7.682, 1.308, 12.424], [8.751, 1.072, 5.401], [1.741, 7.242, 14.195], [5.275, 6.074, 12.855], [1.006, 2.936, 9.9], [10.4, 9.847, 16.044], [6.984, 9.192, 23.17], [8.623, 10.389, 16.849], [8.734, 6.608, 22.071], [5.231, 1.357, 22.069], [3.709, 4.456, 19.391], [5.231, 6.606, 22.072], [2.963, 9.56, 15.778], [6.894, 5.833, 19.246], [8.613, 8.932, 20.266], [6.996, 2.438, 19.112], [4.712, 9.297, 19.737], [1.73, 10.487, 23.54], [7.864, 4.214, 18.312], [10.486, 5.2, 21.592], [10.043, 10.47, 18.44], [10.483, 9.195, 23.171], [1.731, 6.607, 22.076], [10.479, 10.449, 21.587], [3.331, 2.591, 18.655], [1.807, 1.533, 17.12], [3.48, 10.444, 21.585], [10.483, 3.943, 23.173], [6.983, 2.47, 21.781], [1.73, 2.793, 23.596], [2.131, 6.024, 19.602], [0.167, 5.474, 19.217], [6.398, 9.849, 16.285], [0.748, 3.646, 19.427], [8.734, 8.044, 23.598], [1.775, 8.441, 20.268], [5.231, 10.485, 23.541], [6.809, 9.547, 19.71], [10.483, 7.725, 21.781], [4.194, 0.877, 17.325], [6.628, 7.866, 18.722], [8.73, 10.486, 23.546], [3.559, 0.504, 19.333], [8.733, 1.357, 22.07], [3.483, 9.193, 23.169], [10.465, 9.132, 19.78], [1.732, 8.047, 23.599], [5.391, 1.29, 19.971], [3.709, 2.851, 16.2], [6.984, 10.443, 21.585], [3.481, 7.719, 21.784], [2.636, 9.4, 18.124], [8.781, 6.143, 19.939], [4.285, 8.069, 17.241], [7.102, 4.374, 16.381], [10.482, 2.477, 21.778], [5.684, 1.141, 15.802], [6.424, 2.557, 17.088], [6.983, 7.72, 21.782], [8.729, 5.235, 23.542], [3.412, 7.811, 19.366], [8.841, 1.995, 19.88], [8.565, 3.542, 15.33], [5.232, 2.793, 23.595], [3.478, 5.192, 21.589], [0.158, 1.923, 18.74], [4.893, 6.392, 19.902], [6.98, 5.194, 21.587], [3.481, 2.47, 21.782], [5.23, 5.234, 23.545], [3.481, 3.942, 23.172], [8.734, 2.794, 23.598], [1.729, 1.359, 22.067], [7.934, 1.22, 15.419], [5.232, 8.044, 23.596], [6.982, 3.941, 23.17], [1.732, 5.236, 23.552], [4.265, 4.118, 16.394], [8.308, 8.374, 16.922], [6.651, 6.157, 17.146], [2.265, 10.281, 12.136], [1.048, 6.447, 15.403], [7.356, 0.436, 18.417], [9.32, 7.494, 17.197], [5.494, 1.322, 13.819], [3.225, 2.043, 17.283], [1.098, 0.799, 14.159], [9.523, 1.969, 16.917], [0.195, 5.928, 16.312], [5.667, 4.015, 19.555], [3.334, 9.049, 16.964], [10.23, 7.602, 18.241], [9.38, 6.425, 16.33], [8.731, 2.301, 15.825], [1.421, 0.16, 15.809], [6.189, 7.96, 16.669], [0.536, 5.085, 17.288], [1.64, 0.998, 19.925]]}, "structure_after_r2SCAN": {"cell_angstrom": [10.5, 10.5, 29.0], "elements": "Si O Si Si Si O O O O Si O O Si O O O O O Si O O Si O O Si Si O Si O Si O O O O Si O O Si O Si O O O Si Si O Si Si Si O Si O O O Si O O O O O O O O Si O O O O O Si O O O Hf Hf Hf Hf Hf Hf O Hf O Hf O O O O O Hf Hf O O O O Hf O O O Hf O O O O O Hf O O O O Hf Hf Hf Hf O O O O O O O O Hf O Hf O O O Hf O O O O Hf O O O O Hf O Hf O O Hf O B O O O O O B O B O O B O B O O B Ti Ti O O", "tags": "111101100011101111100011001001100010010001111001001111000110010000110111121221211111212122211222211112121211212212112211112112211122112222221222111111111111111111111", "positions_angstrom": [[0.8, 10.174, 12.984], [9.819, 10.174, 12.259], [4.647, 7.515, 13.638], [2.254, 7.157, 9.651], [8.864, 7.868, 6.56], [10.024, 2.091, 12.022], [1.519, 5.855, 10.291], [5.533, 2.681, 6.897], [7.373, 4.471, 6.257], [2.384, 2.802, 9.113], [0.95, 8.788, 13.834], [9.24, 4.004, 10.496], [4.928, 4.93, 11.955], [10.433, 10.126, 8.788], [4.142, 9.864, 10.335], [8.752, 1.051, 10.05], [7.463, 8.625, 10.574], [3.307, 1.785, 9.914], [7.794, 7.546, 9.569], [9.747, 3.645, 5.608], [7.304, 3.575, 8.701], [9.928, 2.061, 5.988], [5.656, 7.894, 14.842], [0.841, 4.143, 12.165], [4.35, 5.27, 9.017], [6.373, 3.944, 7.408], [2.46, 8.057, 10.952], [0.784, 9.171, 7.776], [3.167, 4.187, 8.898], [1.792, 5.369, 11.839], [3.303, 4.845, 12.079], [6.188, 0.344, 5.878], [8.029, 0.079, 7.724], [1.421, 7.861, 8.461], [0.035, 3.279, 11.113], [2.064, 2.247, 7.649], [4.922, 0.519, 8.231], [6.044, 1.981, 12.343], [10.311, 8.581, 6.639], [8.949, 4.845, 6.39], [3.718, 6.763, 9.096], [1.231, 6.497, 12.803], [3.2, 7.199, 14.286], [8.48, 4.576, 9.237], [4.574, 0.802, 9.804], [1.906, 10.106, 7.092], [2.13, 1.106, 6.516], [8.951, 0.949, 11.671], [5.07, 1.144, 6.731], [5.334, 5.141, 7.748], [3.293, 9.289, 11.556], [4.349, 8.793, 12.67], [5.607, 1.457, 10.859], [7.842, 5.971, 9.791], [7.746, 10.481, 6.118], [3.649, 1.097, 5.932], [9.071, 6.394, 5.885], [5.22, 5.071, 10.364], [5.792, 3.62, 12.397], [9.815, 1.931, 7.617], [0.899, 1.515, 5.517], [4.813, 4.986, 15.48], [9.45, 4.824, 7.947], [9.256, 0.728, 8.556], [8.181, 7.773, 8.045], [7.981, 8.925, 5.678], [3.399, 5.427, 17.394], [7.574, 1.385, 12.411], [8.751, 1.072, 5.401], [1.604, 7.332, 14.104], [5.305, 6.269, 12.798], [0.985, 2.896, 9.878], [10.112, 10.295, 15.908], [6.578, 9.698, 22.994], [8.339, 10.861, 16.714], [8.328, 7.114, 21.895], [4.826, 1.862, 21.892], [3.244, 4.898, 19.283], [4.826, 7.111, 21.896], [2.736, 9.883, 15.536], [6.486, 6.276, 19.111], [8.214, 9.439, 20.088], [6.566, 2.892, 18.942], [4.303, 9.774, 19.554], [1.325, 10.993, 23.363], [7.411, 4.632, 18.176], [10.081, 5.705, 21.416], [9.704, 10.995, 18.298], [10.077, 9.7, 22.995], [1.326, 7.112, 21.899], [10.073, 10.954, 21.411], [2.958, 3.043, 18.492], [1.404, 2.003, 16.98], [3.075, 10.95, 21.408], [10.077, 4.448, 22.997], [6.578, 2.975, 21.605], [1.324, 3.299, 23.42], [1.683, 6.578, 19.512], [-0.245, 5.964, 19.102], [6.041, 10.23, 16.178], [0.51, 4.156, 19.301], [8.328, 8.549, 23.422], [1.44, 9.076, 20.086], [4.826, 10.99, 23.365], [6.405, 10.032, 19.544], [10.078, 8.231, 21.604], [3.763, 1.369, 17.079], [6.24, 8.323, 18.587], [8.325, 10.991, 23.369], [3.13, 0.956, 19.125], [8.328, 1.863, 21.894], [3.077, 9.698, 22.993], [10.086, 9.643, 19.633], [1.326, 8.552, 23.423], [4.976, 1.735, 19.788], [3.172, 3.439, 16.059], [6.579, 10.948, 21.409], [3.076, 8.224, 21.607], [2.281, 9.833, 17.846], [8.368, 6.619, 19.777], [3.976, 8.45, 17.106], [6.631, 4.795, 16.233], [10.076, 2.982, 21.602], [5.345, 1.474, 15.669], [5.96, 2.992, 16.924], [6.578, 8.225, 21.606], [8.324, 5.74, 23.366], [3.015, 8.276, 19.182], [8.446, 2.513, 19.708], [8.115, 4.008, 15.187], [4.827, 3.298, 23.419], [3.073, 5.698, 21.413], [-0.219, 2.474, 18.58], [4.491, 6.882, 19.752], [6.574, 5.699, 21.411], [3.076, 2.975, 21.605], [4.825, 5.74, 23.369], [3.075, 4.447, 22.996], [8.328, 3.299, 23.422], [1.324, 1.864, 21.891], [7.564, 1.67, 15.316], [4.827, 8.55, 23.419], [6.577, 4.446, 22.994], [1.326, 5.742, 23.376], [3.758, 4.667, 16.292], [8.026, 8.865, 16.853], [6.447, 6.597, 17.031], [2.115, 10.3, 12.028], [1.049, 6.578, 15.418], [6.991, 0.904, 18.243], [9.117, 8.044, 17.012], [5.248, 1.49, 13.686], [2.802, 2.559, 17.105], [1.017, 0.929, 14.02], [9.159, 2.48, 16.766], [-0.058, 6.371, 16.165], [5.21, 4.475, 19.415], [3.044, 9.405, 16.743], [9.937, 8.059, 18.141], [9.337, 7.187, 15.982], [8.34, 2.782, 15.694], [1.197, 0.525, 15.748], [5.917, 8.373, 16.59], [-0.097, 5.491, 17.182], [1.242, 1.505, 19.756]]}, "run_times": ["melt and quench of 2 cells with the learned potential PET-MAD, 64 runs (165 atoms): 2,406 to 5,073 s each on 4 vCPUs (AMD EPYC, Intel Xeon).", "r²SCAN relaxation, 128 runs (165 atoms): 118 to 1,093 s each on 16 vCPUs (AMD EPYC, Intel Xeon).", "HSE06 single point, 4 runs (165 atoms): 463 to 652 s each on 16 vCPUs (AMD EPYC, Intel Xeon)."]}